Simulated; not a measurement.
{"material": "amorphous Ba₀.₆Si₀.₄O₁.₄ on 4H-SiC", "family": "amorphous insulators on GaN and silicon carbide", "design": {"channel": "4H-SiC", "host": "Ba", "guest": "Si", "share": 0.4, "nitrogen": 0}, "what": "one cell of amorphous Ba₀.₆Si₀.₄O₁.₄", "formula": "Ba25O59Si17", "method": "Quenched from the melt with the learned potential PET-MAD, which also gave the vibrations, and relaxed with its cell in r²SCAN (our DFT code). The gap with vibrations is from one snapshot, so its difference from the gap at rest is noisy. A gap is at Γ. It passes over one filled level for every 20 anions, and up to as many empty ones that are spread over fewer than ten atoms. The optical permittivity is from r²SCAN in VASP.", "check_against_measurements": {"summary": "Barriers for holes were compared with 18 photoemission values from three groups, mostly of simple oxides on GaN. A change of insulator within one group's values was 0.63 eV off, against 1.03 eV for predicting no change, but among the metal oxides alone it was hardly better than predicting no change. Barriers for electrons failed the same check (1.6 eV off, no better than no change), and oxynitrides, the interface's own dipole and the other properties are unchecked.", "properties": {"barrier for holes": {"bar": "missed, with an error in a change of 0.63 eV, where 0.5 was allowed and predicting no change gives 1.03", "least_change_taken_as_resolved": "0.65 eV"}}, "failed": {"barrier for electrons": "an error in a change of 1.63 eV, against a bar of 0.50 and 1.60 for predicting no change"}}, "known_limit": "Against 12 measured cases on GaN and SiC, ten of this method's conduction edges were within about 0.8 eV, as often high as low. MgO's was about 3 eV too low, and that of an oxide of Al and Ti 1.5 eV too high. So a change in the barrier for electrons between insulators was no better than predicting none.", "caveats": ["By our own rule, a cell is partly crystallised if its cations' strongest Bragg peak is over half a perfect crystal's. Glassy ones have 0.15 to 0.4 of it, and some lie between.", "The hybrid's gaps of these glasses can miss those of real films by about 2 eV either way. Silica's is 9.9 eV against a measured 8.9 (Afanas'ev and Stesmans, 2000), and MgO's barriers on GaN are 2.3 eV for holes and 0.1 for electrons, against a measured 1.2 and 2.8 (Supardan and colleagues, 2019)."], "quench_ps": 13.8, "partly_crystallised": false, "density_g_cm3": 4.471, "optical_permittivity_zz": 2.887, "gap_ev": {"r2scan": 4.165, "hse06": 5.102, "dielectric_dependent_pbe0": 6.664, "dielectric_dependent_pbe0_with_vibrations": 6.552}, "cations": {"Ba": {"anions_around": 6.28, "median_bond_angstrom": 2.75}, "Si": {"anions_around": 4.0, "median_bond_angstrom": 1.633}}, "largest_force_left_ev_angstrom": 0.064, "structure_from_learned_potential": {"lattice_angstrom": [[12.187, 0.0, 0.0], [0.0, 12.187, 0.0], [0.0, 0.0, 12.187]], "sites_fractional": [["O", 0.5251, 0.2298, 0.3909], ["Ba", 0.9565, 0.7888, 0.0352], ["Ba", 0.4374, 0.6108, 0.5857], ["Ba", 0.1212, 0.6232, 0.7922], ["O", 0.1356, 0.1974, 0.4629], ["O", 0.8502, 0.6467, 0.9008], ["Si", 0.6724, 0.7778, 0.5225], ["Ba", 0.9166, 0.0996, 0.801], ["Ba", 0.9746, 0.8376, 0.5416], ["Si", 0.2439, 0.8597, 0.0067], ["O", 0.2643, 0.4434, 0.6136], ["O", 0.3486, 0.2361, 0.5992], ["Ba", 0.1219, 0.2702, 0.6718], ["Si", 0.1142, 0.3301, 0.9718], ["O", 0.0192, 0.9166, 0.8604], ["O", 0.5653, 0.2537, 0.1766], ["O", 0.015, 0.7053, 0.3788], ["O", 0.8759, 0.9612, 0.1138], ["Ba", 0.1067, 0.5511, 0.4985], ["O", 0.4835, 0.4071, 0.6222], ["Ba", 0.5548, 0.4497, 0.0781], ["Ba", 0.4332, 0.6952, 0.9145], ["O", 0.4133, 0.5905, 0.1705], ["O", 0.7121, 0.6629, 0.0711], ["O", 0.1354, 0.0639, 0.7437], ["Si", 0.7198, 0.6415, 0.9336], ["O", 0.0957, 0.4547, 0.9263], ["Si", 0.8467, 0.3407, 0.6664], ["O", 0.1581, 0.854, 0.7029], ["Ba", 0.6326, 0.4591, 0.4273], ["O", 0.9147, 0.241, 0.5985], ["O", 0.821, 0.1681, 0.0787], ["Si", 0.8532, 0.1412, 0.5273], ["O", 0.7583, 0.3981, 0.5872], ["O", 0.2591, 0.5194, 0.3079], ["O", 0.2358, 0.9414, 0.8925], ["O", 0.5501, 0.8166, 0.5823], ["Ba", 0.046, 0.0862, 0.0883], ["O", 0.644, 0.7332, 0.8739], ["Si", 0.4668, 0.9119, 0.5347], ["O", 0.4359, 0.9009, 0.4066], ["Si", 0.3581, 0.3595, 0.9113], ["Ba", 0.3643, 0.0863, 0.7571], ["O", 0.0018, 0.4969, 0.3065], ["Si", 0.3892, 0.5298, 0.288], ["O", 0.6593, 0.0207, 0.1234], ["Ba", 0.6022, 0.222, 0.5936], ["O", 0.4548, 0.5946, 0.3824], ["O", 0.1346, 0.991, 0.3871], ["Ba", 0.6606, 0.0449, 0.3361], ["O", 0.0243, 0.1574, 0.2862], ["O", 0.1625, 0.9072, 0.1001], ["Si", 0.0635, 0.1025, 0.4013], ["O", 0.7834, 0.0728, 0.6157], ["O", 0.7852, 0.2817, 0.7708], ["O", 0.0732, 0.672, 0.179], ["O", 0.9443, 0.4204, 0.7078], ["O", 0.667, 0.567, 0.2548], ["O", 0.9991, 0.6589, 0.6376], ["Ba", 0.8709, 0.3029, 0.2405], ["O", 0.2482, 0.3063, 0.9722], ["O", 0.7814, 0.1924, 0.4284], ["O", 0.8672, 0.6521, 0.2197], ["O", 0.2328, 0.7369, 0.5311], ["O", 0.6751, 0.5186, 0.9099], ["Ba", 0.1996, 0.8102, 0.3063], ["Ba", 0.2102, 0.5525, 0.0868], ["Ba", 0.3312, 0.1038, 0.4366], ["Si", 0.7795, 0.0382, 0.0645], ["O", 0.7691, 0.0221, 0.9302], ["Ba", 0.4561, 0.0713, 0.0631], ["Si", 0.4756, 0.2681, 0.2728], ["O", 0.3726, 0.8645, 0.0423], ["Ba", 0.5533, 0.7475, 0.2642], ["O", 0.9557, 0.0676, 0.4788], ["Ba", 0.1778, 0.3245, 0.2847], ["O", 0.7989, 0.464, 0.1199], ["O", 0.769, 0.8068, 0.6085], ["Ba", 0.6543, 0.2168, 0.9273], ["Si", 0.2665, 0.8008, 0.6411], ["O", 0.3241, 0.7202, 0.73], ["Ba", 0.6646, 0.923, 0.7719], ["O", 0.3395, 0.3307, 0.7806], ["O", 0.3616, 0.202, 0.2482], ["O", 0.4447, 0.4033, 0.2807], ["O", 0.3522, 0.9029, 0.6121], ["O", 0.2094, 0.736, 0.9671], ["O", 0.0747, 0.3209, 0.0995], ["Si", 0.3627, 0.3596, 0.6473], ["O", 0.0471, 0.2417, 0.8988], ["O", 0.3698, 0.4892, 0.9354], ["O", 0.5317, 0.0665, 0.8604], ["Ba", 0.8793, 0.4227, 0.9258], ["Si", 0.7656, 0.5818, 0.1686], ["Ba", 0.8069, 0.6041, 0.6806], ["O", 0.6797, 0.8416, 0.4072], ["O", 0.5111, 0.0317, 0.5691], ["Si", 0.1331, 0.9454, 0.8021], ["O", 0.6561, 0.6454, 0.5183], ["O", 0.4603, 0.2901, 0.9566], ["Si", 0.9904, 0.6258, 0.2733]]}, "structure_after_r2scan": {"lattice_angstrom": [[12.23, -0.175, -0.068], [-0.175, 11.833, 0.286], [-0.068, 0.286, 12.468]], "sites_fractional": [["O", 0.5023, 0.2442, 0.4059], ["Ba", 0.9317, 0.7929, 0.0418], ["Ba", 0.4105, 0.6113, 0.5453], ["Ba", 0.0698, 0.6478, 0.8114], ["O", 0.1286, 0.2111, 0.4602], ["O", 0.8583, 0.6318, 0.8985], ["Si", 0.6601, 0.7736, 0.519], ["Ba", 0.9063, 0.0908, 0.83], ["Ba", 0.9579, 0.8513, 0.5367], ["Si", 0.2668, 0.881, 0.999], ["O", 0.2663, 0.4377, 0.6228], ["O", 0.3403, 0.2275, 0.6302], ["Ba", 0.1218, 0.2668, 0.6734], ["Si", 0.1329, 0.3252, 0.964], ["O", 0.0022, 0.8752, 0.848], ["O", 0.5548, 0.2458, 0.2019], ["O", 0.0163, 0.7163, 0.3835], ["O", 0.8878, 0.9935, 0.0858], ["Ba", 0.0807, 0.5548, 0.5245], ["O", 0.479, 0.4082, 0.5841], ["Ba", 0.5453, 0.4333, 0.0814], ["Ba", 0.4327, 0.6867, 0.905], ["O", 0.4307, 0.6016, 0.1519], ["O", 0.7382, 0.6447, 0.0711], ["O", 0.1014, 0.0558, 0.7416], ["Si", 0.7306, 0.6203, 0.9375], ["O", 0.0974, 0.4548, 0.9349], ["Si", 0.8548, 0.3418, 0.6653], ["O", 0.1761, 0.8516, 0.7284], ["Ba", 0.6329, 0.4447, 0.4323], ["O", 0.9153, 0.2449, 0.5948], ["O", 0.7804, 0.1869, 0.0626], ["Si", 0.8502, 0.139, 0.5354], ["O", 0.764, 0.4046, 0.5925], ["O", 0.2765, 0.5614, 0.304], ["O", 0.191, 0.9629, 0.9139], ["O", 0.5385, 0.8067, 0.575], ["Ba", 0.0852, 0.0896, 0.1172], ["O", 0.6521, 0.7117, 0.8787], ["Si", 0.4575, 0.9063, 0.5277], ["O", 0.4062, 0.8871, 0.4103], ["Si", 0.3638, 0.3495, 0.8993], ["Ba", 0.3575, 0.0772, 0.792], ["O", 0.0211, 0.5072, 0.3167], ["Si", 0.4022, 0.5462, 0.2712], ["O", 0.6696, 0.0012, 0.1469], ["Ba", 0.5967, 0.2123, 0.6066], ["O", 0.4889, 0.5959, 0.3554], ["O", 0.1213, 0.0088, 0.3711], ["Ba", 0.6319, 0.0513, 0.3514], ["O", 0.0094, 0.1847, 0.2856], ["O", 0.2471, 0.931, 0.1167], ["Si", 0.0529, 0.1198, 0.3959], ["O", 0.7985, 0.0579, 0.6293], ["O", 0.7963, 0.2758, 0.7686], ["O", 0.0683, 0.6925, 0.1809], ["O", 0.9551, 0.4224, 0.7054], ["O", 0.692, 0.5097, 0.2373], ["O", 0.9757, 0.6704, 0.6409], ["Ba", 0.8257, 0.2797, 0.2398], ["O", 0.2377, 0.2966, 0.8849], ["O", 0.7639, 0.188, 0.4465], ["O", 0.8662, 0.6505, 0.2352], ["O", 0.2179, 0.7453, 0.547], ["O", 0.6848, 0.4911, 0.9263], ["Ba", 0.2119, 0.8155, 0.3217], ["Ba", 0.2073, 0.5646, 0.0889], ["Ba", 0.3161, 0.1082, 0.4585], ["Si", 0.7658, 0.0464, 0.0626], ["O", 0.7322, 0.0197, 0.9374], ["Ba", 0.4441, 0.0737, 0.1023], ["Si", 0.4576, 0.2692, 0.2856], ["O", 0.3927, 0.9078, 0.9615], ["Ba", 0.612, 0.7341, 0.2431], ["O", 0.9477, 0.0761, 0.4721], ["Ba", 0.1718, 0.3534, 0.2937], ["O", 0.8636, 0.4599, 0.1214], ["O", 0.7538, 0.8065, 0.6049], ["Ba", 0.6374, 0.2276, 0.8986], ["Si", 0.27, 0.7996, 0.6526], ["O", 0.3371, 0.7097, 0.7253], ["Ba", 0.6595, 0.9192, 0.76], ["O", 0.4127, 0.3598, 0.7774], ["O", 0.3503, 0.1896, 0.2616], ["O", 0.4207, 0.4049, 0.2661], ["O", 0.3543, 0.9092, 0.6168], ["O", 0.2304, 0.7505, 0.9801], ["O", 0.1649, 0.3101, 0.0902], ["Si", 0.3724, 0.3603, 0.6484], ["O", 0.0374, 0.2329, 0.9338], ["O", 0.3697, 0.4695, 0.9544], ["O", 0.5524, 0.0974, 0.7758], ["Ba", 0.8875, 0.3973, 0.9293], ["Si", 0.7943, 0.5576, 0.1674], ["Ba", 0.783, 0.6015, 0.6852], ["O", 0.6709, 0.8422, 0.4045], ["O", 0.5199, 0.0262, 0.5327], ["Si", 0.1136, 0.9371, 0.807], ["O", 0.6499, 0.6379, 0.5146], ["O", 0.4344, 0.2531, 0.9649], ["Si", 0.9966, 0.6376, 0.2811]]}, "run_times": ["r²SCAN and HSE06 on the channel's crystal in our DFT code (8 atoms): 8 s on 16 vCPUs (Intel Xeon).", "melt, quench and vibrations of the glass with PET-MAD, 6 runs (101 atoms): 2,441 to 2,555 s each on 4 vCPUs (AMD EPYC).", "r²SCAN relaxation of the glass in our DFT code, 6 runs (101 atoms): 226 to 687 s each on 16 vCPUs (AMD EPYC, Intel Xeon).", "levels of the glass in our DFT code, once with HSE06 and twice with dielectric-dependent PBE0, 6 runs (101 atoms): 217 to 261 s each on 16 vCPUs (AMD EPYC).", "melt and quench of the insulator on the channel with PET-MAD, 10 runs (276 atoms): 920 to 2,690 s each on 16 vCPUs (AMD EPYC, Intel Xeon).", "r²SCAN relaxation of the stack in our DFT code, 10 runs (372 atoms): 213 to 1,163 s each on 16 vCPUs (AMD EPYC, Intel Xeon)."]}